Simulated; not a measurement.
{"formula": "Ag2SiTe2Se", "space_group": "Cmc2_1", "property": "orbital make-up of the electronic states", "method": {"name": "r²SCAN+rVV10, with Löwdin's projections of the states", "program": "our DFT code", "known_error": "In our tests on 61 crystals, our DFT code and VASP agreed within 0.05 eV on a centre and 1 point on a share nine times in ten, but another choice of orbitals often changes a share by 10 to 60% of itself, and typically moves a centre by 0.1 eV, or by 0.3 for an early metal's d and 0.7 for a metal's p."}, "notes": ["Our DFT code projects the states on free atoms' orbitals, made orthogonal by Löwdin's method, and our own script averages over energy, so counts and shares are approximate.", "A shell's centre is the mean energy of the middle 80% of its filled states, over all its element's atoms, and its marks are the means around their 10% and 90% points. Its count includes its share of the bonds, so a formally empty shell has one too.", "Energies are from the valence-band top, and states are counted down to −12 eV, or −17 for Si 3p, Te 5s, Te 5p and Se 4p. A shell may have gaps between its marks, so its centre is a mean and needn't be a level. Weight in a distant band can pull a mark far out, and the centre too.", "The shares of the highest filled and the lowest empty state are means over any states that are degenerate with them. Those within 0.3 eV can differ, since a flatter band nearby can outweigh that state.", "These states are calculated without spin–orbit coupling, which would split Se 4p and Te 5p.", "The remaining notes are on the crystal's structure and ground state.", "r²SCAN+rVV10 puts Cu's and Ag's filled d levels too high, so such a compound's gap is typically 0.6 to 1.1 eV too narrow, and can close."], "caution": "Some of these results are doubtful; see the notes after them.", "values": {"filled_shells": {"Ag 4d": {"electrons_per_atom": 9.9, "centre_eV": -3.97, "lower_mark_eV": -4.8, "upper_mark_eV": -2.4}, "Si 3p": {"electrons_per_atom": 2.4, "centre_eV": null, "lower_mark_eV": null, "upper_mark_eV": -2.1}, "Te 5s": {"electrons_per_atom": 1.8, "centre_eV": -11.34, "lower_mark_eV": -12.2, "upper_mark_eV": -5.8}, "Te 5p": {"electrons_per_atom": 4.5, "centre_eV": -2.74, "lower_mark_eV": -5.4, "upper_mark_eV": -0.6}, "Se 4p": {"electrons_per_atom": 4.5, "centre_eV": -4.11, "lower_mark_eV": -7.1, "upper_mark_eV": -1.4}}, "shares_within_0.3_eV_of_the_valence_band_top_percent": {"Te 5p": 71, "Ag 4d": 18, "Se 4p": 5, "Si 3p": 2, "Te 5s": 1, "the rest": 4}, "shares_within_0.3_eV_of_the_conduction_band_bottom_percent": {"Te 5p": 18, "Si 3p": 16, "Se 4p": 14, "Te 5s": 5, "Ag 4d": 2, "the rest": 44}, "shares_of_the_highest_filled_state_percent": {"Te 5p": 73, "Ag 4d": 18, "Se 4p": 6, "Si 3p": 1, "the rest": 2}, "shares_of_the_lowest_empty_state_percent": {"Te 5p": 12, "Te 5s": 11, "Si 3p": 10, "Se 4p": 9, "Ag 4d": 1, "the rest": 57}}, "structure": {"cell": {"a": 13.035, "b": 7.463, "c": 6.873}, "sites": [["Ag", "8b", 0.1475, 0.1585, 0], ["Si", "4a", 0, 0.355, 0.4885], ["Te", "8b", 0.1591, 0.1973, 0.3965], ["Se", "4a", 0, 0.3593, 0.8442]], "relaxed_in": "r²SCAN+rVV10", "starting_structure": "a calculated one from the Alexandria database"}, "ground_state": {"method": "r²SCAN+rVV10", "program": "our DFT code", "energy_above_hull_meV_per_atom": 69, "magnetic_order": "none"}, "notes_on_the_results": {"notes": ["Part of Si 3p lies far down, among the s bands, which pull its lower mark down to −12.8 eV, and can pull its centre too, which comes out at −5.75 eV, so neither is given as a value.", "The rest of the states lies in shells that aren't named, such as most elements' outer s, or in no orbital, as between the atoms. At the conduction-band bottom it is so large that the named shells are a poor description. Most metals' empty p shells aren't projected on, so their neighbours' counts and shares take in part of that weight."]}, "run_times": {"this_property": ["Our DFT code, r²SCAN+rVV10 single point with density of states (12 atoms, 5×5×5 k-mesh, 648-point k-mesh for the density of states): 54 s on 16 vCPUs (AMD EPYC)."]}}